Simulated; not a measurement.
{"material": "Cu(001) on SiO₂(101) (α-cristobalite structure)", "family": "metal films on oxides and halides", "design": {"metal": "Cu(001)", "substrate": "cristobalite-SiO2(101)"}, "interface": "Cu(001) on SiO₂(101) (α-cristobalite structure)", "metal_structure": "fcc", "model": "A clean film on a clean face, at 0 K. It is strained to a common cell with at least six of its atoms to a layer, and never to a smaller one or a multiple of that, even where the two lattices match, so it usually meets the face at many different sites. The work of adhesion is the work to part them, or twice the metal's surface energy if that is less. The contact angle follows from it by the Young–Dupré equation.", "method": "r²SCAN+rVV10 with PAW, in the DFT code. The learned potential PET-MAD searched for the face's reconstruction and the film's placing, and DFT relaxed the lowest that it found, with the ceramic's lower half held and the film's outer layers rigid. There is no dipole correction. The search had left different reconstructions on the slab's top and its underside, and the film was laid on each. The first is the top's, and the second is the underside's, copied to the top. The work is counted from the more stable interface, which is the second, to the lower of the two bare slabs and of the two free films. The structures, the distances and the work before the sides relax are that interface's. The ceramic's surface energy is that of a slab with the lower of those two reconstructions on both sides, by r²SCAN+rVV10, with its own PAW datasets and a smooth cutoff centred on 540 eV. Each material's crystal, the ceramic's surface energy and the metal's were calculated once beforehand, and aren't among this design's timed runs. The crystals are from the DFT code, and a surface energy whose method isn't given above is from the DFT code.", "check_against_measurements": {"summary": "The work of adhesion was compared with published wetting, mostly read at second hand (Harding 1970, Ogino 1973, Li 1992, Gladkikh 2015, and others). Nearly all is of liquid drops, whose works were divided by 0.78, the median ratio of the liquids' measured tensions to the calculated surface energies. On 46 pairs, changes were 0.73 J/m² off, against 0.84 for predicting none, but changes of substrate alone were no better than predicting none, and Fe, Co and Ni on silica came out about 1 J/m² too low. So the least change is supported only for a change of metal. A single contact angle, fitted to all pairs, does better, at 0.60. Pairs that reacted in the laboratory were left out, though some are allowed here, such as Ti on MgO. The angle was not scored, and the height and the barrier are unchecked. Three pairs that were found later, on Y₂O₃ and BaTiO₃, were missed by 0.4 to 0.6 J/m², and leave those figures nearly as they are. Only 16 of the listed crystals were compared, so the rest are unchecked, as are films of Sb, Bi and compounds.", "properties": {"work of adhesion": {"bar": "missed, with an error in a change of 0.73 J/m² where at most 0.45 was allowed, and 73% of signs right where 80% were needed", "least_change_taken_as_resolved": "0.8 J/m²"}}, "failed": {"a work of adhesion's change between two substrates": "an error in a change of 0.68 J/m², against a bar of 0.45 and 0.60 for predicting no change"}}, "caution": "Some of these results are doubtful; see the notes after them.", "work_of_adhesion_J_per_m2": null, "work_to_part_J_per_m2": null, "work_to_part_before_sides_relax_J_per_m2": null, "work_to_part_by_PET_MAD_J_per_m2": null, "given_back_as_sides_relax_J_per_m2": null, "contact_angle_degrees": null, "metal_surface_energy_J_per_m2": 2.02, "ceramic_surface_energy_mean_of_both_faces_J_per_m2": 0.78, "first_layer_above_highest_ceramic_atom_angstrom": null, "first_layer_to_nearest_ceramic_atom": null, "in_the_top_angstrom_of_a_cell_of_the_bare_face": "1 O, for the reconstruction under the film", "area_angstrom2": 81.6, "film_principal_strains": [0.0618, -0.0671], "angle_as_laid_between_film_shortest_in_plane_bond_and_face_shortest_repeat_degrees": 15.8, "k_mesh": [3, 3, 1], "electron_barrier_with_HSE06_edges_eV": null, "ceramic_HSE06_gap_on_its_mesh_eV": 7.63, "barrier_range_over_the_middle_atoms_eV": null, "barrier_definition": "The bulk's HSE06 conduction edge, lined up on the electrostatic potential at the slab's middle atoms, less the slab's r²SCAN+rVV10 Fermi level. The range is the span of those atoms' line-ups. That span is between single sites of a thin, relaxed slab, and isn't the mean's error. In 173 test designs the innermost atoms alone moved the mean by at most about 0.25 eV.", "crystals": ["SiO₂ is indexed in P41212, with a = 4.897 Å, c = 6.746 Å, as DFT relaxed it. It started from the Crystallography Open Database's entry 9009686, which PET-MAD relaxed first."], "structure_relaxed_by_PET_MAD": {"cell_angstrom": [[-8.336, 0.0, 0.0], [0.0, -9.794, 0.0], [0.0, 0.0, 33.999]], "elements": ["O", "O", "O", "O", "Si", "Si", "O", "O", "Si", "Si", "O", "O", "O", "O", "Si", "Si", "O", "O", "Si", "Si", "O", "O", "O", "O", "O", "O", "O", "O", "Si", "Si", "O", "O", "Si", "Si", "O", "O", "O", "O", "Si", "Si", "O", "O", "Si", "Si", "O", "O", "O", "O", "O", "O", "O", "O", "Si", "Si", "O", "O", "Si", "Si", "O", "O", "O", "O", "Si", "Si", "O", "O", "Si", "Si", "O", "O", "O", "O", "O", "O", "O", "O", "Si", "Si", "O", "O", "Si", "Si", "O", "O", "O", "O", "Si", "Si", "O", "O", "Si", "Si", "O", "O", "O", "O", "Cu", "Cu", "Cu", "Cu", "Cu", "Cu", "Cu", "Cu", "Cu", "Cu", "Cu", "Cu", "Cu", "Cu", "Cu", "Cu", "Cu", "Cu", "Cu", "Cu", "Cu", "Cu", "Cu", "Cu", "Cu", "Cu", "Cu", "Cu", "Cu", "Cu", "Cu", "Cu", "Cu", "Cu", "Cu", "Cu", "Cu", "Cu", "Cu", "Cu", "Cu", "Cu", "Cu", "Cu", "Cu", "Cu", "Cu", "Cu", "Cu", "Cu", "Cu", "Cu"], "positions_angstrom": [[-5.527, -2.092, 5.5], [-5.527, -6.988, 5.5], [-7.74, -3.398, 6.55], [-7.74, -8.296, 6.55], [-0.417, -3.938, 7.697], [-0.417, -8.835, 7.697], [-0.844, -0.573, 7.425], [-0.844, -5.47, 7.425], [-4.929, -1.136, 6.72], [-4.929, -6.033, 6.72], [-5.401, -4.517, 6.678], [-5.401, -9.414, 6.678], [-5.673, -2.089, 7.857], [-5.673, -6.986, 7.857], [-6.161, -3.112, 6.639], [-6.161, -8.008, 6.639], [-1.748, -3.034, 7.692], [-1.748, -7.931, 7.692], [-2.122, -1.474, 7.845], [-2.122, -6.371, 7.845], [-3.333, -1.141, 6.838], [-3.333, -6.038, 6.838], [-7.99, -3.81, 9.103], [-7.99, -8.707, 9.103], [-2.543, -1.165, 9.364], [-2.543, -6.062, 9.364], [-5.753, -3.881, 10.438], [-5.753, -8.778, 10.438], [-7.338, -4.156, 10.53], [-7.338, -9.053, 10.53], [-7.6, -0.81, 10.88], [-7.6, -5.707, 10.88], [-2.906, -1.03, 10.928], [-2.906, -5.927, 10.928], [-3.278, -4.384, 11.217], [-3.278, -9.28, 11.217], [-4.184, -1.937, 11.312], [-4.184, -6.834, 11.312], [-4.594, -3.488, 11.488], [-4.594, -8.385, 11.488], [-8.035, -3.246, 11.67], [-8.035, -8.143, 11.67], [-0.061, -1.706, 11.965], [-0.061, -6.602, 11.965], [-1.648, -1.459, 11.833], [-1.648, -6.356, 11.833], [-5.112, -3.727, 13.009], [-5.148, -8.656, 12.992], [-7.95, -1.322, 13.472], [-7.974, -6.209, 13.476], [-3.07, -3.898, 14.695], [-3.05, -8.785, 14.561], [-4.655, -4.121, 14.493], [-4.642, -9.03, 14.466], [-4.961, -0.781, 14.82], [-5.011, -5.671, 14.774], [-0.14, -1.039, 14.964], [-0.158, -5.948, 14.974], [-0.548, -4.4, 15.213], [-0.543, -9.283, 15.165], [-1.438, -1.934, 15.322], [-1.463, -6.835, 15.336], [-1.811, -3.477, 15.595], [-1.832, -8.391, 15.527], [-5.45, -3.235, 15.593], [-5.409, -8.136, 15.577], [-5.705, -1.681, 15.93], [-5.714, -6.588, 15.895], [-7.283, -1.387, 15.999], [-7.298, -6.34, 15.987], [-2.156, -3.601, 17.182], [-2.268, -8.611, 17.075], [-5.105, -1.347, 17.401], [-5.1, -6.214, 17.345], [-1.471, -3.638, 19.748], [-1.458, -8.433, 19.584], [-2.648, -3.934, 18.665], [-2.676, -8.836, 18.598], [-3.034, -0.588, 18.882], [-3.017, -5.493, 18.811], [-6.972, -0.702, 19.788], [-6.936, -5.604, 19.883], [-7.544, -4.676, 18.659], [-7.386, -9.347, 18.674], [-7.736, -2.093, 19.602], [-7.706, -6.992, 20.087], [-8.213, -3.605, 19.722], [-8.222, -8.471, 19.796], [-3.93, -3.033, 19.081], [-3.95, -7.928, 19.012], [-4.356, -1.501, 18.805], [-4.348, -6.39, 18.739], [-5.405, -0.99, 19.959], [-5.364, -5.866, 19.904], [-7.477, -4.454, 20.983], [-7.719, -9.566, 20.976], [-10.244, -12.6, 23.163], [-7.69, -11.864, 23.191], [-5.116, -11.114, 23.147], [-10.908, -10.352, 23.157], [-9.687, -14.882, 23.174], [-7.053, -14.131, 23.036], [-4.441, -13.361, 23.16], [-8.974, -17.111, 23.175], [-6.396, -16.406, 23.191], [-12.199, -15.635, 23.15], [-8.302, -9.591, 23.019], [-5.671, -18.625, 23.18], [-11.499, -17.874, 23.152], [-11.848, -11.857, 24.91], [-9.268, -11.091, 24.887], [-6.719, -10.347, 24.888], [-4.134, -9.596, 24.913], [-11.224, -14.122, 24.916], [-8.641, -13.372, 24.894], [-6.09, -12.623, 24.88], [-10.578, -16.385, 24.918], [-7.996, -15.616, 24.892], [-5.468, -14.866, 24.882], [-9.888, -18.643, 24.877], [-7.375, -17.901, 24.89], [-4.779, -17.124, 24.922], [-10.246, -12.611, 26.719], [-7.681, -11.858, 26.719], [-5.116, -11.104, 26.719], [-10.887, -10.351, 26.719], [-9.605, -14.871, 26.719], [-7.04, -14.118, 26.719], [-4.475, -13.365, 26.719], [-8.963, -17.132, 26.719], [-6.399, -16.378, 26.719], [-12.17, -15.625, 26.719], [-8.322, -9.598, 26.719], [-5.757, -18.638, 26.719], [-11.528, -17.885, 26.719], [-11.849, -11.858, 28.499], [-9.284, -11.104, 28.499], [-6.719, -10.351, 28.499], [-4.154, -9.598, 28.499], [-11.208, -14.118, 28.499], [-8.643, -13.365, 28.499], [-6.078, -12.611, 28.499], [-10.566, -16.378, 28.499], [-8.002, -15.625, 28.499], [-5.437, -14.871, 28.499], [-9.925, -18.638, 28.499], [-7.36, -17.885, 28.499], [-4.796, -17.132, 28.499]]}, "structure_relaxed_by_DFT": {"cell_angstrom": [[-8.336, 0.0, 0.0], [0.0, -9.794, 0.0], [0.0, 0.0, 33.999]], "elements": ["O", "O", "O", "O", "Si", "Si", "O", "O", "Si", "Si", "O", "O", "O", "O", "Si", "Si", "O", "O", "Si", "Si", "O", "O", "O", "O", "O", "O", "O", "O", "Si", "Si", "O", "O", "Si", "Si", "O", "O", "O", "O", "Si", "Si", "O", "O", "Si", "Si", "O", "O", "O", "O", "O", "O", "O", "O", "Si", "Si", "O", "O", "Si", "Si", "O", "O", "O", "O", "Si", "Si", "O", "O", "Si", "Si", "O", "O", "O", "O", "O", "O", "O", "O", "Si", "Si", "O", "O", "Si", "Si", "O", "O", "O", "O", "Si", "Si", "O", "O", "Si", "Si", "O", "O", "O", "O", "Cu", "Cu", "Cu", "Cu", "Cu", "Cu", "Cu", "Cu", "Cu", "Cu", "Cu", "Cu", "Cu", "Cu", "Cu", "Cu", "Cu", "Cu", "Cu", "Cu", "Cu", "Cu", "Cu", "Cu", "Cu", "Cu", "Cu", "Cu", "Cu", "Cu", "Cu", "Cu", "Cu", "Cu", "Cu", "Cu", "Cu", "Cu", "Cu", "Cu", "Cu", "Cu", "Cu", "Cu", "Cu", "Cu", "Cu", "Cu", "Cu", "Cu", "Cu", "Cu"], "positions_angstrom": [[-5.527, -2.092, 5.5], [-5.527, -6.988, 5.5], [-7.74, -3.398, 6.55], [-7.74, -8.296, 6.55], [-0.417, -3.938, 7.697], [-0.417, -8.835, 7.697], [-0.844, -0.573, 7.425], [-0.844, -5.47, 7.425], [-4.929, -1.136, 6.72], [-4.929, -6.033, 6.72], [-5.401, -4.517, 6.678], [-5.401, -9.414, 6.678], [-5.673, -2.089, 7.857], [-5.673, -6.986, 7.857], [-6.161, -3.112, 6.639], [-6.161, -8.008, 6.639], [-1.748, -3.034, 7.692], [-1.748, -7.931, 7.692], [-2.122, -1.474, 7.845], [-2.122, -6.371, 7.845], [-3.333, -1.141, 6.838], [-3.333, -6.038, 6.838], [-7.99, -3.81, 9.103], [-7.99, -8.707, 9.103], [-2.543, -1.165, 9.364], [-2.543, -6.062, 9.364], [-5.753, -3.881, 10.438], [-5.753, -8.778, 10.438], [-7.338, -4.156, 10.53], [-7.338, -9.053, 10.53], [-7.6, -0.81, 10.88], [-7.6, -5.707, 10.88], [-2.906, -1.03, 10.928], [-2.906, -5.927, 10.928], [-3.278, -4.384, 11.217], [-3.278, -9.28, 11.217], [-4.184, -1.937, 11.312], [-4.184, -6.834, 11.312], [-4.594, -3.488, 11.488], [-4.594, -8.385, 11.488], [-8.035, -3.246, 11.67], [-8.035, -8.143, 11.67], [-0.061, -1.706, 11.965], [-0.061, -6.602, 11.965], [-1.648, -1.459, 11.833], [-1.648, -6.356, 11.833], [-5.135, -3.734, 12.991], [-5.158, -8.66, 12.98], [-7.946, -1.325, 13.463], [-7.967, -6.209, 13.467], [-3.064, -3.89, 14.617], [-3.05, -8.781, 14.524], [-4.655, -4.131, 14.476], [-4.643, -9.039, 14.458], [-4.964, -0.794, 14.784], [-5.004, -5.685, 14.74], [-0.138, -1.044, 14.963], [-0.152, -5.949, 14.974], [-0.555, -4.401, 15.186], [-0.548, -9.288, 15.136], [-1.438, -1.941, 15.304], [-1.456, -6.843, 15.315], [-1.827, -3.485, 15.569], [-1.838, -8.398, 15.515], [-5.446, -3.245, 15.571], [-5.413, -8.143, 15.558], [-5.693, -1.688, 15.92], [-5.696, -6.59, 15.889], [-7.275, -1.394, 15.982], [-7.282, -6.335, 15.972], [-2.226, -3.632, 17.122], [-2.292, -8.626, 17.04], [-5.067, -1.352, 17.362], [-5.046, -6.213, 17.306], [-1.442, -3.586, 19.653], [-1.444, -8.423, 19.529], [-2.651, -3.939, 18.646], [-2.672, -8.847, 18.586], [-3.011, -0.608, 18.836], [-2.996, -5.505, 18.795], [-6.965, -0.678, 19.737], [-6.942, -5.58, 19.86], [-7.534, -4.678, 18.599], [-7.365, -9.305, 18.627], [-7.693, -2.075, 19.441], [-7.715, -6.97, 20.03], [-8.18, -3.577, 19.654], [-8.208, -8.461, 19.778], [-3.943, -3.048, 19.047], [-3.955, -7.942, 18.975], [-4.347, -1.506, 18.794], [-4.336, -6.395, 18.735], [-5.394, -0.962, 19.91], [-5.368, -5.857, 19.857], [-7.468, -4.407, 20.922], [-7.726, -9.578, 20.924], [-10.237, -12.606, 23.153], [-7.685, -11.865, 23.202], [-5.116, -11.12, 23.158], [-10.921, -10.363, 23.14], [-9.695, -14.891, 23.165], [-7.022, -14.124, 23.082], [-4.43, -13.362, 23.144], [-8.973, -17.118, 23.18], [-6.388, -16.405, 23.197], [-12.202, -15.642, 23.141], [-8.353, -9.608, 23.078], [-5.666, -18.627, 23.174], [-11.49, -17.879, 23.136], [-11.846, -11.862, 24.902], [-9.284, -11.104, 24.887], [-6.717, -10.349, 24.883], [-4.135, -9.601, 24.904], [-11.221, -14.125, 24.906], [-8.646, -13.379, 24.885], [-6.078, -12.623, 24.882], [-10.581, -16.389, 24.909], [-8.0, -15.622, 24.883], [-5.447, -14.869, 24.883], [-9.911, -18.65, 24.881], [-7.368, -17.902, 24.882], [-4.774, -17.131, 24.912], [-10.245, -12.616, 26.69], [-7.68, -11.863, 26.69], [-5.115, -11.109, 26.69], [-10.886, -10.356, 26.69], [-9.604, -14.876, 26.69], [-7.039, -14.123, 26.69], [-4.474, -13.37, 26.69], [-8.962, -17.136, 26.69], [-6.398, -16.383, 26.69], [-12.169, -15.63, 26.69], [-8.321, -9.603, 26.69], [-5.756, -18.643, 26.69], [-11.527, -17.89, 26.69], [-11.848, -11.863, 28.47], [-9.283, -11.109, 28.47], [-6.718, -10.356, 28.47], [-4.154, -9.603, 28.47], [-11.207, -14.123, 28.47], [-8.642, -13.37, 28.47], [-6.077, -12.616, 28.47], [-10.566, -16.383, 28.47], [-8.001, -15.63, 28.47], [-5.436, -14.876, 28.47], [-9.924, -18.643, 28.47], [-7.36, -17.89, 28.47], [-4.795, -17.136, 28.47]]}, "notes_on_the_results": {"warnings": ["The face's reconstructions come from short searches, so the film or the bare face may prefer yet another."], "why_null": "Values of work_of_adhesion_J_per_m2, work_to_part_J_per_m2, work_to_part_before_sides_relax_J_per_m2, work_to_part_by_PET_MAD_J_per_m2, given_back_as_sides_relax_J_per_m2, contact_angle_degrees, first_layer_above_highest_ceramic_atom_angstrom, first_layer_to_nearest_ceramic_atom, electron_barrier_with_HSE06_edges_eV and barrier_range_over_the_middle_atoms_eV that aren't known to be sound are left out."}, "run_times": ["search of a film's placings with PET-MAD (148 atoms): 142 s on 16 vCPUs (AMD EPYC).", "r²SCAN+rVV10 relaxation of a slab, 5 runs (52 to 148 atoms): 68 to 453 s each on 16 vCPUs (AMD EPYC, Intel Xeon).", "r²SCAN+rVV10 single point of a bare slab, 2 runs (96 atoms): 46 to 67 s each on 16 vCPUs (Intel Xeon).", "r²SCAN+rVV10 single point of a bare film in the DFT code, 2 runs (52 atoms): 57 to 85 s each on 16 vCPUs (Intel Xeon).", "r²SCAN+rVV10 single point of a joined cell, 2 runs (148 atoms): 84 to 316 s each on 16 vCPUs (AMD EPYC, Intel Xeon).", "r²SCAN+rVV10 single point of a crystal (12 atoms): 40 s on 16 vCPUs (Intel Xeon).", "HSE06 single point of a crystal (12 atoms): 16 s on 16 vCPUs (Intel Xeon).", "search of a film's placings with PET-MAD (148 atoms): 174 s on 16 vCPUs (AMD EPYC).", "r²SCAN+rVV10 relaxation of a joined cell (148 atoms): 325 s on 16 vCPUs (AMD EPYC).", "r²SCAN+rVV10 relaxation of a bare slab, 2 runs (96 atoms): 260 to 326 s each on 16 vCPUs (Intel Xeon).", "r²SCAN+rVV10 relaxation of a bare film in the DFT code, 2 runs (52 atoms): 167 to 490 s each on 16 vCPUs (Intel Xeon)."]}